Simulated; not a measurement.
{"formula": "Ba6Ag2Zn", "space_group": "Fmmm", "property": "Bader charges", "method": {"name": "r²SCAN+rVV10, with Bader's analysis of the density", "program": "our DFT code", "known_error": "In our tests on over 100 crystals, our DFT code's and VASP's mean charges of an element differed by 0.01 e in the median, and by about 0.3 e at most, in perchlorates, where our DFT code's match a calculation with all the electrons."}, "notes": ["A Bader charge is not an oxidation state: in a salt it's usually smaller, and in an alloy it also counts how the atoms share the space.", "Our own script averages the atoms' charges, and gives any maximum of the density on a bond between two like atoms of a non-metal or metalloid to those atoms.", "Electrons between the atoms, as in an electride, count as an atom's unless the density has a maximum there."], "structure": {"cell": {"a": 5.793, "b": 15.142, "c": 17.406}, "sites": [["Ba", "8h", 0, 0.3737, 0], ["Ba", "16m", 0, 0.1263, 0.1664], ["Ag", "8i", 0, 0, 0.3351], ["Zn", "4a", 0, 0, 0]], "relaxed_in": "r²SCAN+rVV10", "starting_structure": "a calculated one from the Alexandria database"}, "values": {"mean_charges_e": {"Ba": 0.74, "Ag": -1.5, "Zn": -1.46}, "mean_basin_volumes_Å3": {"Ba": 42.0, "Ag": 43.6, "Zn": 42.7}}, "ground_state": {"method": "r²SCAN+rVV10", "program": "our DFT code", "energy_above_hull_meV_per_atom": 3, "magnetic_order": "none"}, "run_times": {"this_property": ["Our DFT code, r²SCAN+rVV10 single point with Bader charges (9 atoms, 324 k-points): 21 s on 16 vCPUs (AMD EPYC)."]}}